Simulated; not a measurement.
{"formula": "GaSi23", "space_group": "Pm-3n", "property": "phonon spectrum", "method": {"name": "harmonic phonons by finite displacements in r²SCAN", "program": "The DFT code for the forces and phonopy 4.13 for the interpolation, with our own scripts for the force constants and sums", "known_error": "In our tests on crystals that r²SCAN makes metals without moments, the entropy at 298 K was typically 2% from the measured one and at worst 13% too low (13 crystals), the highest optical frequency at Γ, without any longitudinal shift, typically 4% and at worst 14% (14), and the zone's boundary wasn't tested."}, "notes": ["The force constants are from frozen waves at 4 distinct wavevectors, on a superlattice that is at least 20 Å across. The softest waves were calculated again with more k-points.", "The electrons are smeared by 0.15 eV, which weakens any anomaly that comes from the Fermi surface.", "The sums over the modes are given whether or not the crystal survives to each temperature, and leave out anharmonicity, thermal expansion and the electrons' part.", "The k-points can move a metal's low modes far: in our tests a denser mesh raised one by half in one metal, and made a large imaginary one real in another.", "An instability that the Fermi surface causes between the calculated wavevectors could be missed, as could a weak one to a uniform strain.", "The Debye temperature is that of a Debye spectrum with the same mean frequency, and can lie far from the usual one, which rests on the sound waves.", "The dispersion's lines are in the reciprocal axes of the conventional cell, and run from Γ up to the wave that doubles the primitive cell. A point with * is interpolated, which is least sure for the lowest branches, and can make a real mode imaginary. Only the lowest and the highest modes are listed, and … stands for the rest."], "caution": "Some of these results are doubtful; see the notes after them.", "structure": {"cell": {"a": 10.19}, "sites": [["Ga", "2a", 0, 0, 0], ["Si", "6c", 0.25, 0, 0.5], ["Si", "16i", 0.1833, 0.1833, 0.1833], ["Si", "24k", 0, 0.3081, 0.1171]], "relaxed_in": "r²SCAN", "starting_structure": "a calculated one from the Alexandria database"}, "values": {"has_imaginary_modes": null, "highest_frequency_cm-1": 473, "optical_frequencies_at_gamma_cm-1": [19, 19, 19, 31, 31, 31, 115, 115, 115, 128, 128, 128, 141, 141, 141, 143, 143, 143, 143, 149, 149, 149, 150, 150, 160, 160, 167, 167, 167, 172, 172, 172, 172, 172, 172, 174, 174, 174, 178, 183, 183, 184, 184, 184, 186, 186, 186, 195, 195, 195, 223, 223, 233, 246, 246, 246, 303, 303, 303, 303, 303, 307, 307, 307, 321, 325, 325, 325, 332, 357, 357, 357, 364, 364, 364, 375, 375, 375, 382, 385, 405, 405, 405, 411, 411, 411, 413, 413, 417, 417, 417, 428, 435, 435, 439, 439, 439, 441, 441, 441, 444, 444, 444, 445, 451, 451, 451, 456, 456, 456, 456, 458, 458, 458, 459, 459, 459, 459, 459, 460, 460, 460, 460, 460, 460, 463, 463, 463, 463, 463, 463, 463, 463, 463, 463, 463, 465, 465, 471, 473, 473], "frequencies_at_zone_boundary_cm-1": {"M": [8, 15, 23, 26, 30, 30, 94, 96, 99, 99, 105, 106, 106, 108, 125, 134, 134, 137, 145, 145, 145, 146, 149, 151, 161, 161, 162, 162, 164, 168, 169, 169, 170, 171, 171, 175, 176, 176, 176, 177, 177, 180, 181, 181, 182, 182, 184, 184, 185, 186, 187, 190, 190, 193, 193, 197, 260, 268, 268, 277, 284, 284, 284, 307, 312, 329, 329, 331, 338, 340, 340, 348, 348, 348, 355, 362, 363, 363, 364, 365, 374, 374, 389, 389, 393, 404, 406, 410, 413, 413, 418, 418, 423, 430, 430, 430, 433, 437, 440, 440, 444, 446, 447, 447, 447, 447, 449, 450, 451, 453, 453, 453, 453, 454, 455, 455, 456, 456, 459, 459, 459, 459, 460, 460, 460, 460, 460, 461, 461, 462, 463, 463, 463, 463, 463, 463, 464, 465, 465, 465, 467, 468, 468, 471], "X": [9, 9, 24, 24, 27, 27, 78, 78, 80, 80, 125, 125, 128, 128, 128, 128, 134, 134, 138, 138, 141, 141, 149, 149, 150, 150, 156, 156, 160, 160, 168, 168, 169, 169, 173, 173, 174, 174, 175, 175, 178, 178, 180, 180, 181, 181, 184, 184, 186, 186, 188, 188, 196, 196, 242, 242, 260, 260, 267, 267, 275, 275, 306, 306, 311, 311, 319, 319, 336, 336, 345, 345, 354, 354, 356, 356, 366, 366, 371, 371, 371, 371, 389, 389, 406, 406, 410, 410, 413, 413, 417, 417, 419, 419, 434, 434, 435, 435, 439, 439, 442, 442, 445, 445, 445, 445, 448, 448, 452, 452, 453, 453, 454, 454, 456, 456, 456, 456, 458, 458, 460, 460, 460, 460, 461, 461, 461, 461, 462, 462, 462, 462, 463, 463, 464, 464, 464, 464, 465, 465, 468, 468, 473, 473], "R": [18, 18, 18, 18, 18, 18, 114, 114, 114, 114, 114, 114, 119, 119, 119, 119, 119, 119, 125, 125, 125, 125, 165, 165, 165, 165, 165, 165, 165, 165, 170, 170, 170, 170, 170, 170, 177, 177, 177, 177, 180, 180, 180, 180, 180, 180, 190, 190, 190, 190, 190, 190, 216, 216, 216, 216, 216, 216, 222, 222, 326, 326, 326, 326, 326, 326, 329, 329, 329, 329, 342, 342, 342, 342, 342, 342, 357, 357, 381, 381, 381, 381, 381, 381, 385, 385, 414, 414, 414, 414, 414, 414, 430, 430, 430, 430, 430, 430, 445, 445, 445, 445, 449, 449, 449, 449, 449, 449, 449, 449, 452, 452, 452, 452, 452, 452, 458, 458, 458, 458, 458, 458, 460, 460, 460, 460, 463, 463, 463, 463, 463, 463, 463, 463, 463, 463, 463, 463, 465, 465, 465, 465, 465, 465]}, "dispersion_cm-1": {"(ζ, 0, 0)": {"ζ = 0": [0, 0, 0, 19, 19, 19, 31, 31, 31, 115, 115, 115, 128, 128, 128, 141, 141, 141, 143, 143, 143, 143, 149, 149, 149, 150, 150, 160, 160, 167, 167, 167, 172, 172, 172, 172, 172, 172, 174, 174, 174, "…", 463, 463, 463, 463, 463, 465, 465, 471, 473, 473], "ζ = 1/4*": [13, 21, 21, 23, 27, 27, 44, 44, 68, 106, 106, 118, 126, 126, 130, 136, 136, 141, 141, 141, 142, 146, 146, "…", 465, 466, 471, 473, 473], "ζ = 1/2": [9, 9, 24, 24, 27, 27, 78, 78, 80, 80, 125, 125, 128, 128, 128, 128, 134, 134, 138, 138, 141, 141, 149, 149, 150, 150, 156, 156, 159, 159, "…", 464, 464, 464, 464, 465, 465, 468, 468, 473, 473]}, "(ζ, ζ, 0)": {"ζ = 0": [0, 0, 0, 19, 19, 19, 31, 31, 31, 115, 115, 115, 128, 128, 128, 141, 141, 141, 143, 143, 143, 143, 149, 149, 149, 150, 150, 160, 160, 167, 167, 167, 172, 172, 172, 172, 172, 172, 174, 174, 174, "…", 463, 463, 463, 463, 463, 465, 465, 471, 473, 473], "ζ = 1/4*": [14, 20, 21, 24, 25, 28, 55, 59, 97, 108, 109, 111, 112, 126, 129, "…", 465, 466, 470, 472, 473], "ζ = 1/2": [8, 15, 23, 26, 30, 30, 94, 96, 99, 99, 105, 106, 106, 108, 125, 134, 134, 137, 145, "…", 465, 465, 465, 467, 468, 468, 471]}, "(ζ, ζ, ζ)": {"ζ = 0": [0, 0, 0, 19, 19, 19, 31, 31, 31, 115, 115, 115, 128, 128, 128, 141, 141, 141, 143, 143, 143, 143, 149, 149, 149, 150, 150, 160, 160, 167, 167, 167, 172, 172, 172, 172, 172, 172, 174, 174, 174, "…", 463, 463, 463, 463, 463, 465, 465, 471, 473, 473], "ζ = 1/4*": [18, 18, 20, 24, 25, 25, 68, 68, 109, 112, 112, 112, 116, 120, 120, 131, 131, 135, 137, 137, 138, 146, 146, "…", 464, 464, 464, 466, 466, 470, 471, 471], "ζ = 1/2": [18, 18, 18, 18, 18, 18, 114, 114, 114, 114, 114, 114, 119, 119, 119, 119, 119, 119, 125, 125, 125, 125, 165, 165, 165, 165, 165, 165, 165, 165, 170, 170, 170, 170, 170, 170, 177, 177, 177, 177, 180, 180, 180, 180, 180, 180, 190, 190, 190, 190, 190, 190, 216, 216, 216, 216, 216, 216, 222, 222, 326, 326, 326, 326, 326, 326, 329, 329, 329, 329, 342, 342, 342, 342, 342, 342, "…", 460, 460, 460, 460, 463, 463, 463, 463, 463, 463, 463, 463, 463, 463, 463, 463, 465, 465, 465, 465, 465, 465]}}, "density_of_states": {"bin_width_cm-1": 25, "percent_of_modes": [3, 1, 1, 1, 3, 6, 10, 12, 1, 1, 2, 2, 3, 4, 6, 3, 6, 10, 25]}, "mean_frequency_cm-1": 307, "mean_frequency_by_element_cm-1": {"Ga": 22, "Si": 319}, "debye_temperature_of_the_mean_frequency_K": 589, "widest_gap_cm-1": 0, "zero_point_energy_meV_per_atom": 57.1, "vibrational_free_energy_meV_per_atom": {"50 K": 57, "100 K": 54, "200 K": 43, "298 K": 25, "600 K": -72, "1000 K": -256}, "vibrational_entropy_J_per_K_mol_atoms": {"50 K": 2.4, "100 K": 6.2, "200 K": 14.8, "298 K": 22.2, "600 K": 37.8, "1000 K": 50.1}, "isochoric_heat_capacity_J_per_K_mol_atoms": {"50 K": 3.2, "100 K": 8.4, "200 K": 16.5, "298 K": 20.3, "600 K": 23.6, "1000 K": 24.5}, "isochoric_specific_heat_at_298_K_J_per_g_K": 0.682, "mean_on_site_force_constant_N_per_m": {"Ga": 3, "Si": 198}, "rms_displacement_along_one_axis_at_298_K_Å": null, "rms_displacement_along_one_axis_at_0_K_Å": null}, "ground_state": {"method": "r²SCAN", "program": "dft", "energy_above_hull_meV_per_atom": 132, "magnetic_order": "none"}, "notes_on_the_results": {"notes": ["The mode of 8 cm⁻¹ at M is within the calculation's noise of zero, and so might be imaginary.", "The zone's boundary is listed only where a wave doubles the cell. The softest mode there has 100% of its kinetic energy on Ga. Ga moves furthest.", "The spectrum has no gap wider than 6 cm⁻¹.", "A mode at Γ or on the zone's boundary is too soft, beside the calculation's noise, to be sure of its frequency or that it's real, so the displacements are unsettled and may be far off, and the sums at 50 to 200 K are less sure than the rest.", "The remaining notes are on the crystal's structure and ground state.", "The ground state's Fermi level lies about 0.3 eV above a gap of about 0.9 eV, with 2 electrons between them for every 48 atoms."]}, "run_times": {"this_property": ["r²SCAN single point, 60 runs: from 17 s (48 atoms, 4×4×4 k-mesh) to 6.0 min (96 atoms, 64 k-points) on 16 vCPUs, summing to 2.8 h.", "phonopy, phonon spectrum and thermal properties from given force constants (48 atoms): 2 s on 4 vCPUs (AMD EPYC).", "phonopy, phonon density of states from given force constants (48 atoms): 2 s on 4 vCPUs (AMD EPYC).", "phonopy, phonon dispersion from given force constants (48 atoms): 2 s on 4 vCPUs (AMD EPYC).", "Together these used 45 vCPU-hours."]}}